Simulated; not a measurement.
{"formula": "BaAcMnO4", "space_group": "I4mm", "property": "magnetic ground state among collinear orders", "method": {"name": "r²SCAN+U (U = 1.7 eV on Mn)", "program": "dft", "known_error": "On oxides and halides with a U in our tests, it told rightly whether a magnet has a net moment or is an antiferromagnet in 158 of 184, missed measured ordered moments by 0.3 μB on average, and gave an order to 10 of 11 that really have none."}, "notes": ["The moments are spins alone, and a site's is that within a sphere whose radius is about 0.4 of its atom's shortest bond.", "The values with spin–orbit coupling rest on a further run, with no atom moved and the spins started along c. All the others leave it out.", "The polarisation is averaged over about 0.1 eV."], "caution": "Some of these results are doubtful; see the notes after them.", "values": {"magnetic_order": "ferromagnetic", "kind_of_order_is_decided_in_this_method": false, "net_moment_μB_per_formula_unit": 4.0, "magnetisation_T": 0.45, "site_moments_μB": {"Mn": 3.53}, "spin_polarisation_at_fermi_level_percent": 100, "whole_band_gap_of_the_insulating_spin_eV": 3.58, "with_spin_orbit": {"sizes_of_spin_moments_μB": {"Mn": 3.53}, "net_spin_moment_μB_per_formula_unit": 4.0}, "without_it_on_the_same_k_points": {"sizes_of_spin_moments_μB": {"Mn": 3.53}, "net_spin_moment_μB_per_formula_unit": 4.0}, "list_of_orders": [{"order": "parallel spins", "energy_meV_per_magnetic_atom": 0}, {"order": "spins opposed in none of the Mn–Mn pairs at 3.99 Å and all at 7.14 Å", "energy_meV_per_magnetic_atom": 2.8}, {"order": "spins opposed in 1/4 of the Mn–Mn pairs at 3.99 Å and 1/4 at 7.14 Å", "energy_meV_per_magnetic_atom": 48}, {"order": "spins opposed in half of the Mn–Mn pairs at 3.99 Å and half at 7.14 Å", "energy_meV_per_magnetic_atom": 208}, {"order": "spins opposed in all of the Mn–Mn pairs at 3.99 Å and half at 7.14 Å", "energy_meV_per_magnetic_atom": 397}]}, "structure": {"cell": {"a": 3.981, "c": 13.192}, "sites": [["Ba", "2a", 0, 0, 0], ["Mn", "2a", 0, 0, 0.3595], ["Ac", "2a", 0, 0, 0.7175], ["O", "2a", 0, 0, 0.1985], ["O", "2a", 0, 0, 0.5256], ["O", "4b", 0, 0.5, 0.3499]], "relaxed_in": "r²SCAN+U (U = 1.7 eV on Mn)", "starting_structure": "a calculated one from the Alexandria database"}, "ground_state": {"method": "r²SCAN+U", "program": "dft", "energy_above_hull_meV_per_atom": 12}, "notes_on_the_results": {"notes": ["By their coarse meshes of k-points, the list's energies can be several meV off.", "The magnetic order is undecided, since the lowest states are too close to rank with confidence. One of them has opposed spins and no net moment, and the values are for another. The pairs that O bridges at over 140° are Mn–O–Mn at 3.98 Å (173°).", "This is the lowest state found from five collinear starts. The list's distances and energies, per Mn, are from rougher runs with fewer k-points, on the structure relaxed from parallel spins. With the two compared states relaxed and with the full k-points, the best other state lies 2.8 meV per Mn higher.", "The Mn ions lie on a symmetry axis and, by a rough count from the net moment, may have their d level partly filled, and no run started from a Jahn–Teller distortion that alternates from ion to ion. So r²SCAN+U could have missed a gap that needs such a distortion, or an order of the orbitals or charges.", "The electrons with a U may settle in several states, and this is the lowest that a search found in this cell.", "It is a half-metal, with its gap in the minority spin.", "The crystal comes out as a metal with its U, which suits insulators: a U favours moments, and an order of charges or orbitals that would open a gap can be missed."]}}